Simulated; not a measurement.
{"formula": "PdSn2", "space_group": "I4_1/acd", "property": "relaxed structure and ground state", "method": {"name": "revPBE+D3", "program": "dft", "in_general": "The crystal is relaxed with density functional theory in a plane-wave PAW code, using revPBE+D3, with spin. That is revPBE, a GGA functional, with the D3(BJ) correction for dispersion forces. DFT starts from a learned potential's guess (PET-MAD or PET-OMat) where that lies near the starting structure, and from the starting structure too where the guess goes far. A few collinear magnetic orders are tried wherever a moment survives, and the relaxation keeps the starting symmetry unless such an order lowers it. All this is at 0 K, for perfectly ordered crystals, without zero-point energy, spin–orbit coupling or a Hubbard U."}, "structure": {"origin_choice": 2, "cell": {"a": 6.479, "c": 24.291}, "sites": [["Pd", "16d", 0, 0.25, 0.3163], ["Sn", "16e", 0.2474, 0, 0.25], ["Sn", "16f", 0.1573, 0.4073, 0.125]], "relaxed_in": "revPBE+D3", "starting_structure": "a measured one from the Crystallography Open Database", "before_relaxation": {"space_group": "I4_1/acd", "origin_choice": 2, "cell": {"a": 6.491, "c": 24.353}, "sites": [["Pd", "16d", 0, 0.25, 0.3167], ["Sn", "16e", 0.2474, 0, 0.25], ["Sn", "16f", 0.1578, 0.4078, 0.125]]}}, "values": {"volume_Å3_per_atom": 21.24, "density_g_per_cm3": 8.96, "formation_energy_eV_per_atom": -0.386, "band_gap_eV": 0.0, "magnetic_order": "none"}, "measured": ["Measured at an unlisted temperature: a = 6.491 Å and c = 24.353 Å (Solid State Sciences 6, 147, 2004; COD 1536200). The relaxed volume is 0.6% smaller. In the measured cell, the relaxed fractional coordinates put every atom within 0.01 Å of its measured place."], "notes_on_the_results": {"notes": ["Relaxed PdSn₂: space group I4_1/acd, 24 atoms in the primitive cell, 21.24 Å³ per atom, 8.96 g/cm³", "Neighbours: Pd has 8 Sn (2 at 2.79, 2 at 2.81 and 4 at 2.83 Å) and 1 Pd at 2.85 Å. Sn1 has 4 Pd (2 at 2.79 and 2 at 2.81 Å) and 6 Sn (2 at 3.16 and 4 at 3.24 Å). Sn2 has 4 Pd at 2.83 Å and 3 Sn (1 at 2.88 and 2 at 3.16 Å).", "Formation energy: −0.386 eV per atom, from fcc Pd (space group Fm-3m) and white Sn (space group I4_1/amd; revPBE+D3 puts this form 96 meV per atom lower than grey Sn).", "Magnetism: no moments. No lower state came from starting with parallel spins.", "Band gap (revPBE+D3): none, so it is a metal. The density of states at the Fermi level, averaged over about 0.1 eV, is 0.36 per eV per atom."]}, "run_times": {"this_calculation": ["The learned potential PET-MAD, first guess at the structure, which DFT may not use (24 atoms): 11 s on 4 vCPUs (AMD EPYC).", "revPBE+D3 single point, 4 runs (24 atoms): from 18 s (64 k-points, light settings) to 36 s (25 k-points, spin-polarised) on 4 vCPUs (AMD EPYC), summing to 1.8 min.", "revPBE+D3 single point (24 atoms, 243 k-points): 13 s on 16 vCPUs (AMD EPYC).", "revPBE+D3 relaxation (24 atoms, 72 k-points, 6 steps): 21 s on 16 vCPUs (AMD EPYC).", "revPBE+D3 single point with band energies (24 atoms, 100 k-points, bands at 58 k-points): 19 s on 16 vCPUs (AMD EPYC).", "s-dftd3, D3 dispersion energies at several volumes (24 atoms): 1 s on 4 vCPUs (Intel Xeon).", "Together these used 22 vCPU-minutes."]}}